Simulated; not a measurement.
{"material": "amorphous Ta₅₂Y₃₇Si₁₁ oxide", "nominal_atomic_percent": {"O": 67.48, "Si": 3.58, "Ta": 16.91, "Y": 12.03}, "how_its_cells_were_made": "The learned potential PET-MAD-S 1.6 cooled 6 melts of about 100 atoms (starting temperature 3800 to 4500 K) at 84 to 98 K/ps, with its pressure corrected to DFT's, to 45% of their starting temperature, and then to 300 K in a few ps. VASP, in r²SCAN+rVV10 without spin, then relaxed each glass's atoms and volume at 0 K. Springs kept the hot anions from pairing. So fast a quench leaves more disorder than a real glass has, and the composition may really crystallise or unmix.", "cell": "Number 4 of 6. One cell's values scatter about the glass's.", "atoms_in_the_cell": {"O": 69, "Si": 3, "Ta": 18, "Y": 12}, "structure": {"method": "A learned potential's quench, last relaxed in r²SCAN+rVV10 by our DFT code.", "cubic_cell_side_angstrom": 11.205, "positions_angstrom": {"O": [[0.37, 9.78, 9.44], [10.03, 10.94, 2.06], [10.88, 6.72, 4.82], [9.33, 3.83, 4.25], [0.68, 4.98, 3.02], [8.27, 6.22, 3.98], [5.42, 1.64, 6.64], [8.47, 7.68, 7.87], [6.52, 9.59, 0.51], [4.8, 10.78, 9.25], [3.12, 1.97, 5.01], [7.52, 3.61, 11.18], [10.01, 9.55, 4.34], [1.12, 2.31, 7.11], [9.69, 5.36, 10.31], [1.71, 0.76, 10.59], [3.08, 5.38, 1.65], [10.66, 7.45, 9.28], [4.96, 4.56, 11.04], [3.75, 7.08, 4.11], [3.94, 4.39, 3.85], [8.53, 8.29, 1.8], [6.06, 7.73, 2.9], [0.32, 3.2, 9.37], [1.03, 5.89, 0.19], [11.1, 0.32, 7.68], [7.64, 8.37, 5.39], [4.23, 10.57, 0.69], [1.52, 9.16, 6.86], [5.64, 3.33, 8.72], [1.21, 6.65, 7.52], [9.55, 5.9, 1.9], [1.69, 8.98, 4.29], [2.11, 2.91, 2.45], [8.4, 10.5, 6.93], [7.33, 6.46, 0.29], [10.35, 1.01, 10.06], [7.67, 5.17, 8.74], [9.37, 9.65, 11.03], [3.74, 7.21, 6.73], [7.4, 0.76, 0.92], [0.9, 11.14, 5.11], [2.57, 3.42, 11.18], [4.59, 9.95, 3.3], [2.53, 7.98, 9.69], [1.9, 4.74, 5.64], [7.6, 10.26, 3.16], [4.94, 1.81, 10.93], [0.45, 2.57, 4.64], [0.26, 8.68, 1.75], [9.17, 0.85, 4.85], [7.32, 0.11, 9.46], [4.14, 7.61, 1.18], [6.2, 5.15, 2.36], [5.36, 6.42, 9.32], [4.69, 4.32, 6.6], [7.17, 3.5, 6.44], [6.93, 2.19, 3.93], [3.29, 4.9, 8.86], [4.7, 1.64, 2.44], [2.87, 2.1, 8.81], [1.41, 11.1, 2.19], [9.54, 2.38, 6.7], [6.39, 6.42, 6.6], [3.58, 10.33, 5.69], [10.29, 4.99, 7.45], [10.94, 3.3, 0.97], [6.37, 10.65, 5.32], [6.01, 8.79, 7.3]], "Si": [[2.01, 10.03, 5.57], [7.22, 7.81, 6.86], [5.72, 3.15, 7.08]], "Ta": [[0.89, 1.46, 9.0], [11.04, 1.42, 6.0], [4.41, 5.85, 2.85], [7.6, 6.71, 2.32], [5.02, 9.16, 1.69], [8.29, 2.63, 5.18], [10.1, 5.51, 3.72], [0.3, 9.88, 3.17], [1.15, 8.26, 8.56], [2.23, 3.35, 4.33], [4.77, 5.98, 7.56], [3.95, 3.19, 9.82], [9.4, 6.05, 8.58], [5.8, 0.04, 10.67], [6.69, 5.14, 10.37], [8.34, 10.32, 1.41], [1.25, 4.32, 1.26], [8.3, 10.21, 5.0]], "Y": [[9.41, 10.49, 8.89], [1.27, 4.46, 7.73], [0.2, 10.68, 0.25], [6.17, 10.94, 7.55], [6.37, 2.71, 1.8], [2.97, 1.25, 1.23], [5.09, 8.65, 5.09], [9.62, 3.11, 10.56], [10.3, 7.28, 0.35], [3.3, 6.29, 10.8], [4.91, 0.85, 4.45], [1.8, 6.92, 5.4]]}}, "density": {"method": "The volume that VASP's r²SCAN+rVV10 gave after the learned potential's quench.", "known_error": "It was 4% from the measured density (root mean square) in 45 oxide glasses and dense films.", "g_per_cm3": 6.51}, "thermal_conductivity": {"method": "Calculated by the harmonic theory of Allen and Feldman, in r²SCAN+rVV10 without spin, by our plane-wave PAW DFT code. That relaxed the cell's atoms again at its volume, to 0.003 eV/Å, and found its force constants by perturbation theory, at 500 eV and Γ. They were interpolated to 4×4×4 wavevectors, with the long-ranged forces of the Born charges. A mode's diffusivity sums its couplings to the others by the heat flux, and we gave that sum's delta function a Gaussian's standard deviation of 1.1 meV, which is four spacings of the lower half of the modes. The modes have Bose–Einstein statistics, and the structure is frozen at every temperature. Anharmonicity, the long free paths of sound waves, any electrons' heat and a film's interfaces are left out.", "known_error": "It usually reads low, and it failed its check on films. For about 55 bulk oxide glasses at room temperature, it gave a median 0.8 of the measured value, and 0.65 to 1.1 for eight in ten. About a quarter of those were measured as diffusivities, which we multiplied by our own heat capacities. For 19 oxide and nitride films the median was 0.8 too, but that range was 0.5 to 1.6, and it predicted the changes between one laboratory's films no better than assuming none. In–Zn and In–Ga–Zn oxides read 0.45 to 0.75, and no oxide of Hf or Zr could be checked. Other temperatures are nearly unchecked, and the cold values can be much lower still, as Si₃N₄'s was at 100 K.", "at_300_k_w_per_m_k": 0.713, "along_x_y_and_z_at_300_k_w_per_m_k": [0.713, 0.648, 0.778], "by_temperature_w_per_m_k": {"100 K": 0.372, "150 K": 0.501, "200 K": 0.594, "250 K": 0.663, "300 K": 0.713, "400 K": 0.779, "500 K": 0.817, "600 K": 0.84}}, "dielectric_response": {"method": "Perturbation theory in r²SCAN+rVV10 by our DFT code, on a shifted 2×2×2 mesh, with the ions' part from the harmonic modes at Γ. One soft mode can dominate that part in a cell.", "known_error": "These weren't themselves checked against measurements. In 356 oxide cells both constants were a median 2% above those of a method in VASP, whose static constant erred by about 25% against measured oxides. That one was 1.6 to 1.8 times too high for five of nine films with much La or Zr, and only 0.4 to 0.6 of the four highest measured constants, those of Nb₂O₅, SrTa₂O₆, LaLuO₃ and a bismuth borate.", "electronic_dielectric_constant": 3.89, "static_dielectric_constant": 16.8, "mean_born_charges_e": {"O": -2.32, "Si": 3.63, "Ta": 5.62, "Y": 3.98}}, "run_times": ["r²SCAN+rVV10 relaxation, perturbation theory with a field and Allen–Feldman sums in our DFT code (102 atoms): 657 s on 16 vCPUs (AMD EPYC)."]}